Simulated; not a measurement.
{"subject": "A step of wet etching: the Ge–H bond of Ge(SiH₃)F₂–H, attacked in water by HF, with 3 further water molecules", "context": "The cluster is a free molecule that stands for one site of SiGe, with no lattice to hold it. The etchant is met in dilute HF. Clusters and etchants are crossed systematically, so this needn't be a workable etch, and one step's rate isn't a film's etch rate.", "cluster_smiles": "[F][Ge:1]([F])([SiH3])[H:2]", "etchant_smiles": "[FH:3]", "numbered_atoms": "1 is the centre, 2 leaves it, and 3 or an atom like it attacks. Protons on N, O, S and halogens are free to move, so the names are of the starting forms.", "total_charge": 0, "method": {"search": "A learned potential (OrbMol-v2), with a correction for the solvent that we fitted to DFT, searched at random for the complexes, intermediates and saddles, with protons passing directly or by way of the other molecules. It kept only paths on which the named etchant breaks the named bond, though a water may bind the centre too, and which leave the cluster's other bonds whole. So an attack by another of the molecules, on another bond or on a capping group may be faster. Most of that search ran on a quicker network that we taught to copy the potential, which then refined the lowest. All structures are closed shells, so no path by way of radicals, or of the solid's own electrons and holes, was searched.", "structures_and_vibrations": "B3LYP-D4 in PySCF, in a C-PCM continuum of water with SMD's radii (but at least 2 Å for metals), then converged the lowest candidates, followed each saddle downhill to both its ends by relaxations in short steps, and gave the vibrations, by differences of its forces. Its basis is def2-SVP on H to F, and def2-TZVP on heavier atoms without the main groups' f functions, with diffuse functions on N, chalcogens and halogens. Every structure, vibration and energy here is from DFT or beyond. ", "energies": "Final energies are single points by PySCF, in the def2-TZVPD basis with density fitting, in SMD's continuum of water at 25 °C, with SMD18's radii for Br and I and at least 2 Å for each metal. Elements past Kr have def2's scalar-relativistic core potentials, and there is no other relativity, no spin–orbit coupling and no counterpoise correction. The second continuum is C-PCM, with 1.2 times the van der Waals radii (1.32 Å for H, and at least 2.4 Å for metals) and no surface tensions. The values in a vacuum are on the same structures. There most ions with two or more negative charges don't bind their last electrons, which only the basis holds in. CCSD(T) is a composite estimate of its basis limit in a vacuum, with ωB97M-V's solvation energy added: Hartree–Fock in quadruple zeta, MP2's correlation extrapolated from triple and quadruple zeta (both by PySCF), and Psi4's DLPNO-CCSD(T) less its local MP2 in triple zeta, with its normal cut-offs, but for a tight one on pairs and looser ones on triples. The bases are jun-cc-pV(n+d)Z for H, B to F and Al to Cl, cc-pwCVnZ for the d block, and aug-cc-pwCVnZ less its highest diffuse shell for the heavier p block, with core potentials from Cu on. The d block's outer cores and the heavier p block's d shells are correlated, and other cores are frozen. On 14 small reactions of ours, the local approximation was 0.014 eV (0.6% of their mean size) from canonical CCSD(T) on average, and at most 0.04 eV (3%), and bound every complex a little too weakly.", "charges_and_bond_orders": "Charges, Wiberg's bond orders (both in intrinsic atomic orbitals) and frontier levels are ωB97M-V's in SMD. Atoms are numbered by their lines in that point's own structure, and angles are in degrees.", "free_energies": "A free energy adds to each method's energy the zero-point and thermal terms of a rigid rotor and harmonic oscillator, with Grimme's free-rotor entropy for soft modes, at 1 mol/L. Each state is the lowest arrangement that was found for it, with no symmetry number or entropy of conformers, so values are for one bond. Changes of conformer and of hydrogen bonds, the moves of protons away from an intermediate's centre or within the reactants' and products' complexes, and a metal's uptake of water are all taken to be fast.", "barriers_and_rates": "The barrier is the largest rise in free energy along the path, from the separate reactants, their complex, or any intermediate that is reached before that rise's top. B3LYP-D4, with estimated thermal terms, judges which minima off the path are so reached. But where such a minimum seemed deep enough to raise the barrier, and its way in lay within about 30 kJ/mol of that top, ωB97M-V at 25 °C settles it for all methods. Every method's barrier is along the path that is lowest by ωB97M-V, which needn't be its own lowest. Rates are Eyring's, with no tunnelling or recrossing. The continuum is that of pure water at 25 °C at every temperature, which is a rough stand-in for a hot or concentrated bath, and its own entropy is counted in the energy. Bringing molecules together costs a gas's entropy here, so a barrier from the separate reactants probably grows too fast with temperature, by roughly 15 kJ/mol in 100 K, and these rates give no reliable activation energy."}, "known_errors": "These calculations missed their check against measurements, in every method. On 31 measured rates of molecules in water, ωB97M-V's barriers are 13 kJ/mol (17%) off on average, which is over a hundredfold in rate. It orders 49 of 53 clearly different pairs of molecules' rates rightly, but its differences are about as far off as the measured ones are large. Against 19 etch rates of Si, Ge and their compounds, each taken as one site's barrier, it's 27 kJ/mol (30%) off, and orders only 16 of 21 clear pairs rightly, so it doesn't predict selectivities. Its 22 activation energies are 30 kJ/mol (51%) too low on average. No molecule tested an oxidation, fluoride's attack on Si, or any bond of Si or Ge but Si–O, and nothing tested HfO₂, ZrO₂, a low-k film or any III–V compound but AlN. For bonds of Ge, ωB97M-V rightly makes SiGe slower than Si in TMAH, but with a barrier 40 kJ/mol (46%) too high. That of Ge in H₂O₂ is 57 (83%) too high, which wrongly makes it slower than Si there, though it really etches far faster. In our own tests, three new searches in place of the one, with an earlier and less thorough way of following them up, moved 102 barriers by 4 kJ/mol (6%) on average, 13 of them by over 10, and by at most 26. Converging and vibrating the structures again in a triple-zeta basis on every atom moved 21 smaller cases' barriers by 1.2 kJ/mol (1.4%) on average, and by at most 4. The forces leave out the grid's response. Adding it, on a finer grid, moved 34 structures' free energies by 0.3 kJ/mol on average (0.4% of a typical barrier), and by at most 3.", "separate_reactants": {"about": "The zero of every level is the cluster alone at 1 mol/L, and the etchant together with its waters at 1 mol/L, each in the continuum.", "cluster": {"centre": "Ge2", "centre's_charge": 1.15, "centre's_neighbours": [{"atoms": "Ge2–H5", "group": "H, which leaves", "length_ang": 1.532, "bond_order": 0.91, "charge": -0.08}, {"atoms": "Ge2–F1", "group": "F", "length_ang": 1.792, "bond_order": 0.61, "charge": -0.59, "hydrogen_bonds_accepted": 0, "angle_from_the_leaving_atom": 105}, {"atoms": "Ge2–F3", "group": "F", "length_ang": 1.792, "bond_order": 0.61, "charge": -0.59, "hydrogen_bonds_accepted": 0, "angle_from_the_leaving_atom": 105}, {"atoms": "Ge2–Si4", "group": "SiH₃", "length_ang": 2.399, "bond_order": 0.94, "charge": 0.45, "angle_from_the_leaving_atom": 128}], "highest_filled_eV": -10.631, "lowest_empty_eV": 1.048}, "etchant_with_its_waters": {"molecules": "HF + 3 H₂O", "highest_filled_eV": -11.694}}, "mechanism": "associative: the centre takes a new group, and the bond breaks afterwards", "lowest_path_found": [{"point": "the reactants' complex", "molecules": "GeSiH₄F₂ + HF + 3 H₂O", "free_energy_at_25_C_kJ_per_mol": {"ωB97M-V": 20.0, "PBE0-D3(BJ)": 25.6, "r²SCAN-D4": 21.1, "LC-ωPBE-D3(BJ)": 22.5, "CCSD(T)": 27.1, "ωB97M-V in C-PCM": 16.4}, "energy_without_thermal_terms_by_ωB97M-V_kJ_per_mol": -29.1, "centre": "Ge2", "centre's_charge": 1.1, "centre's_neighbours": [{"atoms": "Ge2–H5", "group": "H, which leaves", "length_ang": 1.527, "bond_order": 0.91, "charge": -0.09}, {"atoms": "Ge2–F1", "group": "F", "length_ang": 1.808, "bond_order": 0.58, "charge": -0.61, "hydrogen_bonds_accepted": 0, "angle_from_the_leaving_atom": 104}, {"atoms": "Ge2–F3", "group": "F", "length_ang": 1.806, "bond_order": 0.58, "charge": -0.61, "hydrogen_bonds_accepted": 0, "angle_from_the_leaving_atom": 105}, {"atoms": "Ge2–Si4", "group": "SiH₃", "length_ang": 2.385, "bond_order": 0.94, "charge": 0.45, "angle_from_the_leaving_atom": 131}]}, {"point": "saddle 1", "what": "Between the two ends of its descents, Ge2–F6 forms and H13 moves from F6 to O7.", "unstable_mode_per_cm": "123i", "that_mode_mostly_changes": ["O7–H13", "Ge2–F6", "F6–H13"], "free_energy_at_25_C_kJ_per_mol": {"ωB97M-V": 22.2, "PBE0-D3(BJ)": 23.3, "r²SCAN-D4": 16.9, "LC-ωPBE-D3(BJ)": 23.5, "CCSD(T)": 32.8, "ωB97M-V in C-PCM": 24.7}, "energy_without_thermal_terms_by_ωB97M-V_kJ_per_mol": -26.8, "centre": "Ge2", "centre's_charge": 1.11, "centre's_neighbours": [{"atoms": "Ge2–H5", "group": "H, which leaves", "length_ang": 1.527, "bond_order": 0.92, "charge": -0.08}, {"atoms": "Ge2–F1", "group": "F", "length_ang": 1.829, "bond_order": 0.55, "charge": -0.63, "hydrogen_bonds_accepted": 0, "angle_from_the_leaving_atom": 100}, {"atoms": "Ge2–F3", "group": "F", "length_ang": 1.809, "bond_order": 0.58, "charge": -0.57, "hydrogen_bonds_accepted": 1, "angle_from_the_leaving_atom": 107}, {"atoms": "Ge2–Si4", "group": "SiH₃", "length_ang": 2.388, "bond_order": 0.94, "charge": 0.46, "angle_from_the_leaving_atom": 132}, {"atoms": "Ge2–F6", "group": "F", "length_ang": 2.354, "bond_order": 0.17, "charge": -0.59, "hydrogen_bonds_accepted": 1, "angle_from_the_leaving_atom": 81}], "other_changing_bonds": [{"atoms": "F6–H13", "length_ang": 1.147, "bond_order": 0.4}, {"atoms": "O7–H13", "length_ang": 1.2, "bond_order": 0.42}]}, {"point": "intermediate 1", "what": "an adduct", "molecules": "GeSiH₄F₃⁻ + H₃O⁺ + 2 H₂O", "free_energy_at_25_C_kJ_per_mol": {"ωB97M-V": 21.0, "PBE0-D3(BJ)": 22.3, "r²SCAN-D4": 15.1, "LC-ωPBE-D3(BJ)": 22.3, "CCSD(T)": 35.7, "ωB97M-V in C-PCM": 27.1}, "energy_without_thermal_terms_by_ωB97M-V_kJ_per_mol": -33.8, "centre": "Ge2", "centre's_charge": 1.12, "centre's_neighbours": [{"atoms": "Ge2–H5", "group": "H, which leaves", "length_ang": 1.53, "bond_order": 0.91, "charge": -0.1}, {"atoms": "Ge2–F1", "group": "F", "length_ang": 2.061, "bond_order": 0.32, "charge": -0.63, "hydrogen_bonds_accepted": 1, "angle_from_the_leaving_atom": 86}, {"atoms": "Ge2–F3", "group": "F", "length_ang": 1.879, "bond_order": 0.48, "charge": -0.67, "hydrogen_bonds_accepted": 0, "angle_from_the_leaving_atom": 94}, {"atoms": "Ge2–Si4", "group": "SiH₃", "length_ang": 2.39, "bond_order": 0.94, "charge": 0.42, "angle_from_the_leaving_atom": 134}, {"atoms": "Ge2–F6", "group": "F", "length_ang": 1.822, "bond_order": 0.56, "charge": -0.58, "hydrogen_bonds_accepted": 1, "angle_from_the_leaving_atom": 110}]}, {"point": "saddle 2", "what": "Between the two ends of its descents, Ge2–H5 breaks and H19 moves from O9 to H5.", "unstable_mode_per_cm": "588i", "that_mode_mostly_changes": ["O9–H19", "H5–H19", "Ge2–H5"], "free_energy_at_25_C_kJ_per_mol": {"ωB97M-V": 118.9, "PBE0-D3(BJ)": 111.9, "r²SCAN-D4": 93.5, "LC-ωPBE-D3(BJ)": 126.6, "CCSD(T)": 134.5, "ωB97M-V in C-PCM": 119.8}, "energy_without_thermal_terms_by_ωB97M-V_kJ_per_mol": 73.8, "centre": "Ge2", "centre's_charge": 1.36, "centre's_neighbours": [{"atoms": "Ge2–H5", "group": "H₂, which leaves", "length_ang": 1.914, "bond_order": 0.31, "charge": -0.24}, {"atoms": "Ge2–F1", "group": "F", "length_ang": 1.793, "bond_order": 0.59, "charge": -0.56, "hydrogen_bonds_accepted": 1, "angle_from_the_leaving_atom": 85}, {"atoms": "Ge2–F3", "group": "F", "length_ang": 1.824, "bond_order": 0.55, "charge": -0.62, "hydrogen_bonds_accepted": 0, "angle_from_the_leaving_atom": 173}, {"atoms": "Ge2–Si4", "group": "SiH₃", "length_ang": 2.401, "bond_order": 0.89, "charge": 0.48, "angle_from_the_leaving_atom": 85}, {"atoms": "Ge2–F6", "group": "F", "length_ang": 1.793, "bond_order": 0.59, "charge": -0.56, "hydrogen_bonds_accepted": 1, "angle_from_the_leaving_atom": 85}], "other_changing_bonds": [{"atoms": "H5–H19", "length_ang": 0.957, "bond_order": 0.48}, {"atoms": "O9–H19", "length_ang": 1.321, "bond_order": 0.34}]}, {"point": "the products' complex", "molecules": "GeSiH₅OF₃ + H₂ + 2 H₂O", "free_energy_at_25_C_kJ_per_mol": {"ωB97M-V": -8.3, "PBE0-D3(BJ)": 5.5, "r²SCAN-D4": -11.8, "LC-ωPBE-D3(BJ)": 0.9, "CCSD(T)": 4.0, "ωB97M-V in C-PCM": -10.3}, "energy_without_thermal_terms_by_ωB97M-V_kJ_per_mol": -42.6, "centre": "Ge2", "centre's_charge": 1.45, "centre's_neighbours": [{"atoms": "Ge2–H5", "group": "H₂, which leaves", "length_ang": 3.525, "bond_order": 0, "charge": -0.0}, {"atoms": "Ge2–F1", "group": "F", "length_ang": 1.826, "bond_order": 0.55, "charge": -0.62, "hydrogen_bonds_accepted": 0}, {"atoms": "Ge2–F3", "group": "F", "length_ang": 1.777, "bond_order": 0.62, "charge": -0.58, "hydrogen_bonds_accepted": 0}, {"atoms": "Ge2–Si4", "group": "SiH₃", "length_ang": 2.396, "bond_order": 0.9, "charge": 0.46}, {"atoms": "Ge2–F6", "group": "F", "length_ang": 1.789, "bond_order": 0.59, "charge": -0.56, "hydrogen_bonds_accepted": 1}, {"atoms": "Ge2–O8", "group": "OH₂", "length_ang": 2.172, "bond_order": 0.31, "charge": -0.72, "hydrogen_bonds_accepted": 0}]}], "barrier": {"at_25_C_kJ_per_mol": {"ωB97M-V": 118.9, "PBE0-D3(BJ)": 111.9, "r²SCAN-D4": 93.5, "LC-ωPBE-D3(BJ)": 126.6, "CCSD(T)": 134.5, "ωB97M-V in C-PCM": 119.8}, "range_over_the_methods_kJ_per_mol": 41.0, "that_range_as_percent_of_ωB97M-V's_barrier": 34, "by_ωB97M-V_it_runs": "from the separate reactants to saddle 2", "its_parts_by_ωB97M-V_kJ_per_mol": {"energy_in_a_vacuum": 60.5, "the_continuum": 13.2, "zero_point_energy": -3.3, "thermal_enthalpy": 2.0, "minus_T_times_entropy": 46.4}, "the_same_rise_by_the_structures'_B3LYP-D4_kJ_per_mol": 124.1}, "rates": [{"celsius": 25, "barrier_by_ωB97M-V_kJ_per_mol": 118.9, "log10_of_the_rate_per_second_with_1_mol_per_L_of_etchant": {"ωB97M-V": -8.0, "PBE0-D3(BJ)": -6.8, "r²SCAN-D4": -3.6, "LC-ωPBE-D3(BJ)": -9.4, "CCSD(T)": -10.8, "ωB97M-V in C-PCM": -8.2}, "log10_of_the_dilute_rate_constant_from_the_separate_reactants_by_ωB97M-V_L_per_mol_s": -8.0}, {"celsius": 80, "barrier_by_ωB97M-V_kJ_per_mol": 127.9, "log10_of_the_rate_per_second_with_1_mol_per_L_of_etchant": {"ωB97M-V": -6.1, "PBE0-D3(BJ)": -5.0, "r²SCAN-D4": -2.3, "LC-ωPBE-D3(BJ)": -7.2, "CCSD(T)": -8.4, "ωB97M-V in C-PCM": -6.2}}], "other_minima": [{"point": "intermediate 2", "what": "an adduct", "molecules": "GeSiH₆OF₂ + HF + 2 H₂O", "free_energy_at_25_C_kJ_per_mol": {"ωB97M-V": 22.9, "PBE0-D3(BJ)": 25.1, "r²SCAN-D4": 21.9, "LC-ωPBE-D3(BJ)": 25.4, "CCSD(T)": 29.6, "ωB97M-V in C-PCM": 21.6}, "energy_without_thermal_terms_by_ωB97M-V_kJ_per_mol": -27.2, "centre": "Ge2", "centre's_charge": 1.09, "centre's_neighbours": [{"atoms": "Ge2–H5", "group": "H, which leaves", "length_ang": 1.527, "bond_order": 0.91, "charge": -0.09}, {"atoms": "Ge2–F1", "group": "F", "length_ang": 1.829, "bond_order": 0.55, "charge": -0.63, "hydrogen_bonds_accepted": 0, "angle_from_the_leaving_atom": 100}, {"atoms": "Ge2–F3", "group": "F", "length_ang": 1.81, "bond_order": 0.58, "charge": -0.57, "hydrogen_bonds_accepted": 1, "angle_from_the_leaving_atom": 108}, {"atoms": "Ge2–Si4", "group": "SiH₃", "length_ang": 2.389, "bond_order": 0.94, "charge": 0.46, "angle_from_the_leaving_atom": 133}, {"atoms": "Ge2–O8", "group": "OH₂", "length_ang": 2.458, "bond_order": 0.18, "charge": -0.75, "hydrogen_bonds_accepted": 0, "angle_from_the_leaving_atom": 80}]}], "net_reaction": {"about": "That bond's reaction with the neutral reagent, between separate molecules in the continuum with no explicit water, each at 1 mol/L but for water, which is pure. Against eight measured equilibria, ωB97M-V's net reactions are 28 kJ/mol (109%) too favourable for the four in which HF replaces a borate's OH, and 6 (47%) off on average for the rest. Against the NBS tables (Wagman et al., J. Phys. Chem. Ref. Data 11, Suppl. 2, 1982), ωB97M-V in SMD hydrates a lone HF 14 kJ/mol (43%) too weakly, and a water 4 kJ/mol (16%) too strongly, which by itself makes the side with HF too high.", "smiles": "F + [F][GeH]([F])[SiH3] >> [F][Ge]([F])([F])[SiH3] + [H][H]", "free_energy_at_25_C_kJ_per_mol": {"ωB97M-V": -42.7, "PBE0-D3(BJ)": -34.5, "r²SCAN-D4": -50.6, "LC-ωPBE-D3(BJ)": -36.8, "CCSD(T)": -37.4, "ωB97M-V in C-PCM": -47.6}, "energy_without_thermal_terms_by_ωB97M-V_kJ_per_mol": -38.9}, "other_saddles_or_held_points": {"about": "These are the structures' own B3LYP-D4 energies, with no thermal terms, above the reactants' complex. None is on the paths above.", "list": [{"between": ["the reactants' complex", "intermediate 2"], "is_a_saddle": false, "energy_kJ_per_mol": 12.4, "changing_bonds_ang": ["Ge–O 3.46"]}, {"between": ["the reactants' complex", "an adduct"], "is_a_saddle": true, "energy_kJ_per_mol": 102.7, "changing_bonds_ang": ["Ge–F 2.33", "Ge–O 2.10", "F–H 1.12", "O–H 1.23"]}, {"between": ["the products' complex", "an adduct"], "is_a_saddle": true, "energy_kJ_per_mol": 120.3, "changing_bonds_ang": ["Ge–H 1.79", "H–H 0.96", "O–H 1.30"]}]}, "starts_in_the_search": 8055, "series": ["Ge–H, with F or SiH₃ on the centre, in which what changes is the number of SiH₃ groups on the centre", "Ge(SiH₃)–H, with H or F on the centre, in which what changes is the number of F groups on the centre", "Ge(SiH₃)F₂–H with each etchant"], "structures_ang": {"the separate cluster": ["F -2.261 0.226 0.529", "Ge -0.647 0.895 0.132", "F -0.197 1.539 1.743", "Si 0.812 -0.946 -0.356", "H -0.934 2.135 -0.721", "H 2.183 -0.404 -0.483", "H 0.347 -1.556 -1.623", "H 0.698 -1.888 0.780"], "the reactants' complex": ["F 2.081 -1.581 2.238", "Ge 0.695 -1.354 1.100", "F -0.081 -2.941 1.475", "Si -0.686 0.387 1.968", "H 1.325 -1.549 -0.278", "F 2.064 1.026 0.738", "O 1.530 1.784 -1.485", "O -1.433 -1.320 -0.705", "O -0.900 0.953 -2.173", "H -1.962 -0.232 2.401", "H -0.931 1.384 0.906", "H 0.007 0.994 3.128", "H 0.617 1.464 -1.752", "H 1.846 1.342 -0.211", "H 2.144 1.411 -2.138", "H -1.265 -2.110 -1.244", "H -2.342 -1.434 -0.381", "H -1.563 1.622 -1.942", "H -1.145 0.155 -1.646"], "saddle 1": ["F 2.751 -0.980 -2.034", "Ge 1.602 0.344 -1.511", "F 0.130 -0.671 -1.788", "Si 2.075 0.618 0.814", "H 1.734 1.284 -2.707", "F -0.004 1.957 -0.908", "O -2.113 1.441 -0.018", "O -0.537 -2.389 0.272", "O -2.001 -0.552 1.633", "H 2.526 2.014 1.016", "H 0.831 0.347 1.565", "H 3.143 -0.332 1.205", "H -1.033 1.686 -0.480", "H -2.716 1.175 -0.732", "H -2.063 0.656 0.633", "H -0.311 -1.879 -0.532", "H -1.049 -3.149 -0.044", "H -1.496 -0.306 2.424", "H -1.469 -1.265 1.192"], "intermediate 1": ["F -1.032 -0.919 1.367", "Ge 0.908 -1.599 1.523", "F 2.629 -2.352 1.521", "Si 1.557 0.683 1.238", "H 0.418 -2.432 2.709", "F 0.556 -2.469 -0.038", "O -1.530 2.610 -0.618", "O -0.198 -1.122 -2.286", "O -1.882 0.047 -0.733", "H 0.874 1.503 2.267", "H 3.027 0.830 1.362", "H 1.119 1.108 -0.114", "H 0.209 -1.664 -1.575", "H -0.598 2.841 -0.768", "H -2.024 3.101 -1.295", "H -1.240 -0.348 -1.428", "H 0.510 -0.534 -2.594", "H -1.563 -0.340 0.172", "H -1.742 1.055 -0.711"], "saddle 2": ["F 0.576 -1.464 0.864", "Ge -0.993 -1.160 0.051", "F -1.871 -2.109 1.337", "Si -1.728 -2.246 -1.961", "H 0.015 -0.028 -1.120", "F -1.653 0.373 0.708", "O 2.883 0.118 1.091", "O -0.472 2.892 1.008", "O 1.387 1.680 -0.499", "H -0.480 -2.714 -2.603", "H -2.650 -3.353 -1.630", "H -2.379 -1.174 -2.744", "H -1.007 2.076 1.054", "H 2.160 -0.534 1.170", "H 3.036 0.437 1.994", "H -0.221 3.081 1.926", "H 0.789 2.223 0.088", "H 2.020 1.213 0.116", "H 0.588 0.689 -0.851"], "the products' complex": ["F 0.051 1.673 2.666", "Ge -0.003 1.496 0.850", "F 0.356 3.219 0.612", "Si -2.152 0.486 0.526", "H -0.176 -1.919 1.705", "F 1.583 0.667 0.844", "O 2.026 -1.864 -0.286", "O 0.188 1.478 -1.314", "O 0.551 -0.892 -2.366", "H -1.941 -0.675 -0.362", "H -2.676 0.101 1.852", "H -2.978 1.531 -0.118", "H -0.299 -1.353 -2.434", "H 1.927 -1.048 0.242", "H 1.598 -2.554 0.244", "H 0.334 0.573 -1.744", "H 0.884 2.064 -1.656", "H 1.049 -1.364 -1.651", "H -0.319 -1.618 2.390"], "intermediate 2": ["F 1.154 0.122 2.720", "Ge 1.109 -0.041 0.898", "F -0.171 -1.320 0.934", "Si 3.248 -0.965 0.368", "H 0.441 1.285 0.541", "F -1.110 1.338 -2.339", "O -2.824 -0.623 0.729", "O 0.859 -0.333 -1.530", "O -2.611 1.721 -0.509", "H 3.983 -1.221 1.628", "H 3.970 0.019 -0.470", "H 3.014 -2.225 -0.372", "H -2.711 0.866 0.004", "H -1.902 -0.923 0.871", "H -3.218 -0.584 1.615", "H 0.131 0.244 -1.856", "H 0.616 -1.232 -1.801", "H -1.751 1.514 -1.544", "H -2.226 2.359 0.113"]}, "run_times": ["search by a learned potential (OrbMol-v2) plus a model of solvation, 2 runs (11 to 19 atoms): 238 to 1,020 s each on 16 vCPUs (AMD EPYC).", "convergence of saddles, with the descents to their ends, by B3LYP-D4 in C-PCM water, in PySCF, 6 runs (19 atoms): 234 to 1,081 s each on 8 vCPUs (AMD EPYC, Intel Xeon).", "relaxation of the lowest candidates by B3LYP-D4 in C-PCM water, in PySCF, 4 runs (19 atoms): 261 to 292 s each on 8 vCPUs (AMD EPYC).", "vibrations by B3LYP-D4 in C-PCM water, in PySCF, 6 runs (19 atoms): 274 to 390 s each on 16 vCPUs (AMD EPYC, Intel Xeon).", "def2-TZVPD single points in PySCF, in four functionals in SMD water, and in ωB97M-V also in C-PCM and a vacuum, 15 runs (2 to 19 atoms): 5 to 474 s each on 4 vCPUs (AMD EPYC, Intel Xeon).", "search by a learned potential (OrbMol-v2) plus a model of solvation, 4 runs (2 to 8 atoms): 11 to 167 s each on 4 vCPUs (AMD EPYC).", "relaxation of the lowest candidates by B3LYP-D4 in C-PCM water, in PySCF, 5 runs (2 to 11 atoms): 12 to 117 s each on 4 vCPUs (AMD EPYC).", "vibrations by B3LYP-D4 in C-PCM water, in PySCF, 5 runs (2 to 11 atoms): 4 to 129 s each on 4 vCPUs (AMD EPYC, Intel Xeon)."]}